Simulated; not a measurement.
{"formula": "Sn2O(SO4)", "space_group": "P-42_1c", "property": "point defect", "of": {"defect": "C on O's site", "site": ["O", "8e", 0.1653, 0.1871, 0.65]}, "method": {"name": "r²SCAN supercell at one k-point, searched from several starting structures in PBEsol, relaxed in VASP, given its energies by single points in our DFT code, corrected for its size, and set against HSE06's band edges", "program": "VASP 6.6.1 for the supercells' structures, with our DFT code for their energies, our DFT code for the band edges and the permittivity, and pydefect 0.10.1 for the correction", "known_error": "Twenty-four acceptors' levels were 0.26 eV from measured ones on average, and mostly too deep, and localised holes were up to 0.8 eV too deep; formation energies were 0.5 eV off for Schottky and Frenkel pairs, nearly all in halides, and a like calculation of neutral oxygen vacancies was 0.8 eV off. All those tests but the oxygen vacancies' had VASP's energies for the supercells, and not our DFT code's. The cells weren't relaxed again in our DFT code, which would usually change the energies only slightly. A capture's relaxation and emission peak are more sensitive to that."}, "notes": ["No charge more positive than +4 was calculated, though it may reach one, so a level may be missing, and the formation energy too high. Only the nearest neighbours are listed, so longer bonds may be left out. HSE06 often makes so wide a gap too narrow, by a few tenths of an eV or, in the widest, by over 2 eV, so levels may lie further from one edge or both than is given, and one just inside the true gap may be missed. The edges' error also passes into the formation energies of charged states, and of those with a shallow or localised carrier.", "The remaining notes are on the crystal's structure and ground state.", "The gap in r²SCAN is typically 20 to 30% too narrow, by our tests."], "caution": "Some of these results are doubtful; see the notes after them.", "structure": {"cell": {"a": 10.979, "c": 8.974}, "sites": [["Sn", "8e", 0.005, 0.1618, 0.1337], ["Sn", "8e", 0.0154, 0.2896, 0.757], ["S", "8e", 0.2072, 0.7925, 0.5078], ["O", "8e", 0.0169, 0.1266, 0.8881], ["O", "8e", 0.102, 0.8322, 0.5989], ["O", "8e", 0.1521, 0.321, 0.438], ["O", "8e", 0.1583, 0.7151, 0.0055], ["O", "8e", 0.1653, 0.1871, 0.65]], "relaxed_in": "r²SCAN", "starting_structure": "a calculated one from the Materials Project"}, "values": {"host_band_gap_eV": 4.59, "stable_charges": null, "transition_levels": [{"charges": "+4/+2", "above_valence_band_eV": null, "below_conduction_band_eV": null}, {"charges": "+2/+1", "above_valence_band_eV": null, "below_conduction_band_eV": null}, {"charges": "+1/-1", "above_valence_band_eV": null, "below_conduction_band_eV": null}, {"charges": "-1/-2", "above_valence_band_eV": 2.29, "below_conduction_band_eV": 2.3, "kind": "hole localised at the defect"}], "formation_energy_with_fermi_level_at_valence_band_top_eV": {"+4": 1.99, "+3": 3.31, "+2": null, "+1": 4.16, "0": 5.65, "-1": 7.11, "-2": 9.4}, "formation_energy_with_fermi_level_in_mid_gap_eV": 4.81, "growth_for_these_energies": {"favours_the_defect": "most", "chemical_potentials_from_elements_at_0_K_eV": {"C": -0.65, "O": -1.72}, "in_equilibrium_with": ["the phases into which the crystal would decompose, in its place", "elemental S", "solid SnO₂ from the Materials Project", "solid Sn(SO₄)₂ from the Materials Project", "solid CO₂ from the Materials Project"]}, "unpaired_electrons": {"+4": 0, "+2": 0, "+1": 1, "-1": 1, "-2": 0}, "capture_of_a_carrier": {"charge_before": -1, "captures": "electron", "zero_phonon_line_eV": 2.3, "relaxation_energy_eV": 1.04, "mean_phonon_energy_meV": 62, "huang_rhys_factor": null, "classical_barrier_to_nonradiative_capture_eV": 0.38, "emission_peak_if_radiative_eV": 1.26, "emission_width_at_300_K_eV": 0.66}}, "ground_state": {"method": "r²SCAN", "program": "our DFT code", "energy_above_hull_meV_per_atom": 164, "magnetic_order": "none"}, "notes_on_the_results": {"notes": ["Charges from +4 to −2 were calculated, in a supercell of 128 atoms whose images lie 14.2 Å apart. There, at one mean-value k-point, away from Γ, VASP relaxed 24 defect structures with PBEsol, and then, with r²SCAN, the best at each charge that the defect held. A relaxation stops, often at its first step in the second functional, once it is predicted to gain under 4 meV more in the first or 8 meV in the second, and that gain is counted. One that runs out of steps may have up to 50 meV left. The size correction (after Kumagai and Oba) uses a static permittivity of 15.7 to 17.3 by axis. Of three sites it is on the one that is lowest at a charge of −2, by 0.18 and 0.30 eV in PBEsol. Its other charges were started only there, and on another site its levels may differ. Of the five sites that O has, only three were calculated.", "Aligned by the mean electrostatic potential, HSE06's valence-band top lies 0.38 eV below r²SCAN's, and its conduction-band bottom 0.27 eV above r²SCAN's, whose gap is 3.94 eV with the supercell's settings. These values leave out spin–orbit coupling, which narrows the ground state's gap by 0.02 eV. Unless it is said below, a deep level stays put while those edges move, so its depth changes by that edge's shift.", "The formation energies and levels are from single points in our DFT code with r²SCAN, at the same k-point, on the structures that VASP relaxed: the perfect cell's and the defect's at charges of +4, +3, +2, +1, 0, −1 and −2, and also as the trapped hole distorts it. The elements' energies are our DFT code's too, as the chemical potentials are. The structures, the spins, the orbitals that decide which states count and the relaxation that follows a capture are VASP's. So are r²SCAN's own gap and band edges above, and the energy by which the perfect crystal traps a carrier, which therefore compares only roughly with the energies here.", "The level (+1/−1) isn't settled, since if the localised hole comes out too deep, it comes out too near the valence band. The crossing (+1/−2) doesn't depend on that, and lies 1.75 eV above the valence-band top. At the level (−1/−2) the hole is localised on a single C (one with 1 S and 2 Sn neighbours). Its energy is taken from the orbital that it empties, in the distorted cell with that orbital filled, since r²SCAN would spread it out, and moves with the valence-band top from r²SCAN to HSE06.", "At a charge of −2, it has 1 S at 1.60 Å and 2 Sn at 2.16 Å, where O had 1 S at 1.51 Å and 1 Sn at 2.21 Å, and lies 0.4 Å off the site, and one Sn atom has moved 0.8 Å towards the defect's site. At a charge of +1, with one unpaired electron and 71% of the atoms' spin on one C, it has 1 S at 1.72 Å and 2 Sn at 2.17 to 2.28 Å, where O had 1 S at 1.51 Å and 1 Sn at 2.21 Å, and lies 0.5 Å off the site. At a charge of +4, it has 1 O at 1.62 Å and 1 S at 1.70 Å, where O had 1 S at 1.51 Å, and lies 1.7 Å off the site, and 5 O atoms have moved 1.4 to 1.7 Å off their sites. At a charge of −1 the defect has the localised hole. 52% of its orbital is on one C, with 17% in all on two O and 6% on one Sn nearby. The C's bond to S, of 1.60 Å, lengthens by 0.05 Å, and its 2 bonds to Sn, of 2.16 Å, lengthen by 0.06 Å. The C moves 0.19 Å relative to those neighbours.", "At a charge of +2 it or the atoms near it can rearrange, but the best such structure that was found misses being stable by 0.32 eV where it comes nearest: it has 1 S at 1.70 Å, 1 O at 1.75 Å and 1 Sn at 2.24 Å, where O had 1 S at 1.51 Å, and lies 1.9 Å off the site, and one O atom has moved 1.6 Å towards the defect's site.", "These energies put the crystal 164 meV per atom above its competing phases of other formulas, so it is taken as level with them, which narrows the chemical potentials' range or fixes them.", "At a charge of −1 the defect can capture an electron from the conduction-band bottom, which frees 2.30 eV. The atoms then move, by 5.8 amu^½ Å in mass-weighted distance, and give 1.04 eV to phonons, so the emission peaks at 1.26 eV. Of that relaxation, 0.37 eV is the correction for the cell's size, mostly for the ions' polarisation beyond it. The motion and its forces are only those within the cell. By the forces that set off that motion, the phonons' mean energy is 62 meV, and so the Huang–Rhys factor is 17. That makes the band 0.60 eV wide at half its height in the cold, and 0.66 eV at 300 K. The two states' parabolas cross 0.38 eV up, which is the classical barrier to capture without light. Any error in HSE06's gap passes into these energies. Stiff modes rule the phonons' mean energy, and far softer ones the atoms' motion, so that Huang–Rhys factor can't be trusted. The electron is taken from its band's edge, though by this method it first traps itself in this crystal, by 0.81 eV, which would lower the zero-phonon line by as much. In our tests in GaN, this method's emission peaks were 0.15 to 0.9 eV too low.", "At a charge of +4 at least one starting structure didn't settle, or rearranged the whole cell, and is left out.", "The closed shell at a charge of +2 came out unstable beside a stable open one, from whose structure it wasn't started. So a lower form or spin of it may have been missed, and its energy and levels aren't settled. By this method a hole also traps itself in the perfect crystal, by 1.01 eV, so no more than the rest of its depth binds it to the defect.", "These numbers aren't settled, and are only for information. The charges that came out stable are +4, +1, −1 and −2. With the Fermi level at the valence-band top, the formation energy came out at 3.76 eV at a charge of +2. Counted from the valence-band top, the runs put the level (+4/+1) at 0.72 eV and the level (+1/−1) at 1.48 eV.", "O₂ is taken as no richer than at 1000 K and 1 bar, and all else is at 0 K. No growth is in equilibrium with so unstable a crystal. Its own atoms' chemical potentials are on average 0.16 eV higher than those that are used, and one element's may be many times that, which would shift the formation energies, but not the levels.", "The remaining notes are on the crystal's structure and ground state.", "Learned potentials relaxed some other structures of this formula and put them higher, and DFT didn't calculate them, so one may still be lower."]}, "run_times": {"this_property": ["Our DFT code, r²SCAN single point, 2 runs (64 atoms): 30 s (3×3×3 k-mesh) and 2.2 min (54 k-points) on 4 vCPUs (Intel Xeon).", "Our DFT code, HSE06 single point (64 atoms, 4 k-points): 5.3 min on 32 vCPUs (Intel Xeon).", "Our DFT code, r²SCAN single point with band energies (64 atoms, 16 k-points, bands at 4 k-points): 25 s on 16 vCPUs (Intel Xeon).", "Our DFT code, r²SCAN DFPT Γ-point phonons, permittivity and Born charges with their ground state (64 atoms, 3×3×3 k-mesh, further k-points of its own for the field's response): 9.2 min on 16 vCPUs (AMD EPYC).", "pydefect, finite-size charge corrections, 35 runs: 2 to 7 s each on 4 vCPUs, summing to 93 s.", "Our DFT code, r²SCAN single point, 9 runs (128 atoms, 1 k-point): from 1.9 min to 7.7 min (spin-polarised, charged cell) on 4 vCPUs (Intel Xeon), summing to 39 min.", "Our DFT code, r²SCAN single point with band energies (64 atoms, 16 k-points, bands at 12 k-points): 5.3 min on 4 vCPUs (Intel Xeon).", "Its runs, timed or not, include those on the perfect crystal, and any on an element, but not those behind its hull of competing phases."]}}